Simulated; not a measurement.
{"formula": "K3LiP2O7", "space_group": "C222_1", "property": "relaxed structure and formation energy", "method": {"name": "r²SCAN", "program": "dft", "known_error": "On oxides and halides in our tests, it missed measured formation enthalpies by 0.07 eV per atom and volumes by 1% on average. Its competing phases and elements may have used one too. Put on one zero, their energies agreed within 0.13 meV per atom in nine of ten, but about one magnetic run in fifty ended in another state."}, "notes": ["A learned potential took the relaxation's first steps, and DFT finished it. No distortion of lower symmetry was looked for, except any that an order of spins or orbitals brings, so the crystal may be unstable against one.", "The hull is built from a list of measured and predicted phases of these elements, in the same method. Most of those were relaxed by a learned potential and then loosely by DFT, which in a few left the potential's cell as it was.", "A label such as K1 counts that element's sites, in the structure's order.", "The formation energy is relative to bcc K, bcc Li, black P (measured enthalpies usually start from red P or else from white P, which lies higher) and O₂ molecules.", "Our list of phases has no other structure of this formula, so none was compared.", "The gap in r²SCAN is typically 20 to 30% too narrow, by our tests."], "structure": {"cell": {"a": 6.051, "b": 9.304, "c": 13.319}, "sites": [["K", "4a", 0.1345, 0, 0], ["K", "8c", 0.1201, 0.3437, 0.1234], ["Li", "4b", 0, 0.9892, 0.25], ["P", "8c", 0.134, 0.3078, 0.8447], ["O", "4b", 0, 0.6223, 0.25], ["O", "8c", 0.0192, 0.3235, 0.5659], ["O", "8c", 0.1577, 0.1001, 0.3523], ["O", "8c", 0.1865, 0.1521, 0.8187]], "relaxed_in": "r²SCAN", "before_relaxation": {"source": "a calculated one from the Materials Project", "space_group": "C222_1", "cell": {"a": 6.136, "b": 9.499, "c": 13.53}, "sites": [["K", "4a", 0.1342, 0, 0], ["K", "8c", 0.1194, 0.3429, 0.1227], ["Li", "4b", 0, 0.9879, 0.25], ["P", "8c", 0.133, 0.3089, 0.8445], ["O", "4b", 0, 0.6228, 0.25], ["O", "8c", 0.02, 0.3249, 0.5668], ["O", "8c", 0.1603, 0.0994, 0.352], ["O", "8c", 0.1861, 0.1547, 0.8195]]}}, "values": {"formation_energy_eV_per_atom": -2.495, "energy_above_hull_meV_per_atom": 0, "cohesive_energy_eV_per_atom": 4.86, "band_gap_eV": 5.79, "gap_is_direct": false, "least_direct_gap_eV": 5.81, "density_g_per_cm3": 2.64, "volume_Å3_per_atom": 14.42, "magnetic_order": "none", "dimensions_of_bonding": 3, "is_polar": false, "nearest_neighbours_Å": {"P–O": 1.52, "Li–O": 1.96, "K–O": 2.67}, "neighbours": {"K1": "8 O (4 at 2.80, 2 at 2.82 and 2 at 3.27 Å)", "K2": "8 O at 2.67 to 3.30 Å and 1 Li at 3.16 Å [2 more O at 3.51 to 3.52 Å]", "Li": "4 O at 1.96 Å [LiO₄ tetrahedron, angles 96 to 116°]", "P": "4 O (2 at 1.52, 1 at 1.53 and 1 at 1.63 Å)", "O1": "2 P at 1.63 Å (133° apart) and 2 K at 3.18 Å", "O2": "1 P at 1.52 Å and 5 K (3 at 2.67 to 2.80 and 2 at 3.27 to 3.30 Å)", "O3 and O4": "1 P at 1.52 to 1.53 Å, 1 Li at 1.96 Å and 3 K at 2.73 to 2.85 Å"}, "shortest_distances_of_other_pairs_Å": {"K–P": 3.27, "K–K": 3.6}, "lowest_mixture_of_other_formulas": [{"formula": "K4P2O7", "space_group": "C2", "share_of_atoms": 0.5, "formation_energy_eV_per_atom": -2.448, "structure_is_by_analogy": true}, {"formula": "K2Li2P2O7", "space_group": "C2/c", "share_of_atoms": 0.5, "formation_energy_eV_per_atom": -2.515, "structure_is_from": "OQMD"}], "energy_above_that_mixture_meV_per_atom": -13}, "notes_on_the_results": {"notes": ["Through its 4 O, Li shares corners with 4 P. Through its 4 O, P shares corners with 2 Li and 1 P (P–O–P 133°). That count leaves out K.", "The relaxed crystal is itself among the listed phases, one from the Materials Project, and the Materials Project or the COD lists a sample in its space group.", "No moments survive from a start with parallel spins.", "The band gap is indirect, from a point near k = (0.33, 0, 0) to Γ. The least direct gap lies at Γ. Here k is in the reciprocal axes of the conventional cell."]}, "run_times": {"relaxation_and_ground_state": ["r²SCAN single point (26 atoms, 24 k-points, spin-polarised): 20 s on 4 vCPUs (AMD EPYC).", "r²SCAN single point (26 atoms, 96 k-points): 9 s on 16 vCPUs (AMD EPYC).", "r²SCAN relaxation (26 atoms, 24 k-points, 7 steps): 10 s on 16 vCPUs (AMD EPYC).", "r²SCAN single point with band energies (26 atoms, 24 k-points, bands at 57 k-points): 16 s on 16 vCPUs (AMD EPYC).", "r²SCAN single point with band energies (26 atoms, 24 k-points, bands at 11 k-points): 21 s on 4 vCPUs (AMD EPYC).", "Together these used 12 vCPU-minutes."]}}